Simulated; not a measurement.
{"formula": "W2Rh", "space_group": "I4/mmm", "property": "optical response and colour of a metal", "method": {"name": "r²SCAN", "program": "dft", "known_error": "In our tests on 21 metals, its reflectance near 633 nm missed the measured one by 4 percentage points in the median, but by 19 to 28 in copper, TiN and AuAl₂, and in an earlier test by 38 in VN."}, "notes": ["The spectrum is that of independent particles, without local fields or spin–orbit coupling. The free electrons' damping isn't calculated, but taken as 0.1 eV. The transitions between bands are smeared by 0.1 eV, and their lifetimes, which would smooth peaks and dips, are left out.", "A reflectance is a flat surface's at normal incidence, and the colour is that of its mirror reflection in daylight. They and ε are means over polarisations. The film is free-standing and has that mean ε, and the sunlight is AM1.5G. The sphere is far smaller than the wavelength, and a value for a range is a mean over photon energy. The dip is the lowest clear local minimum from 390 to 750 nm, and its place is only rough.", "The lowest plasmon is taken as the first energy at which ε₁ rises through zero with an ε₂ under 2, or under 5 if that zero is sharp."], "structure": {"cell": {"a": 2.718, "c": 12.275}, "sites": [["W", "4e", 0, 0, 0.3406], ["Rh", "2a", 0, 0, 0]], "relaxed_in": "r²SCAN", "starting_structure": "a calculated one from the Alexandria database"}, "values": {"unscreened_plasma_energy_of_free_electrons_eV": 5.96, "least_unscreened_plasma_energy_over_polarisations_eV": 5.55, "polarisation_of_plasmon_and_onset": "none, as they are those of the mean ε", "lowest_plasmon_eV": null, "interband_onset_eV": null, "reflectance_percent": {"450 nm": 64, "550 nm": 60, "633 nm": 62, "650 nm": 62}, "permittivity_at_633_nm": {"ε1": -0.48, "ε2": 34}, "dip_in_reflectance": {"wavelength_nm": 560, "reflectance_percent": 59}, "interband_ε2": {"0.5 eV": 27, "0.75 eV": 32, "1 eV": 38, "1.25 eV": 41, "1.5 eV": 55, "2 eV": 33, "3 eV": 23, "5 eV": 17}, "plasmonic_quality_−ε1/ε2_at_633_nm": 0.01, "colour_CIELAB": {"L*": 82, "a*": 1, "b*": -2, "C*": 3}, "sunlight_absorbed_by_an_opaque_piece_percent": 36, "daylight_through_a_10_nm_film_percent": 12, "width_of_hyperbolic_range_eV": 0.0, "absorption_of_a_small_sphere_in_water_um2_per_um3": {"400 to 700 nm": 8.4, "700 to 1350 nm": 2.9}, "mean_interband_ε2_from_800_to_2500_nm": 39}, "ground_state": {"method": "r²SCAN", "program": "dft", "energy_above_hull_meV_per_atom": 110, "magnetic_order": "none"}, "notes_on_the_results": {"notes": ["The free electrons' plasma energy is 5.96 eV (6.2 across c and 5.5 along c). The mean ε₁ first rises through zero at 0.83 eV, but with an ε₂ of 41 that is too damped to count as a plasmon. The mean ε has no plasmon up to 24 eV.", "Up to 8 eV, the mean ε₂ of the transitions between bands has a local peak of 56 at 1.5 eV. It is already over 1 at 0.3 eV, the lowest energy that is looked at, so no onset is given.", "At 633 nm, by axis, ε is −3.4 + 39i across c and 5.4 + 25i along c. Depending on the polarisation, it reflects 65% across c and 55% along c, a contrast of 11 points by the unrounded values.", "The absorption of a small sphere of it in water has no strong, clear peak between 0.5 and 5 eV, but rises to 30 μm² per μm³ by 5 eV. The sphere's plasmon needs ε₁ near −3.5 and a small ε₂.", "From 1.70 eV to 2.68 eV, ε₁ is negative for one polarisation and positive for another, and that is the widest of several such stretches. But to count as hyperbolic it has to be larger in size than ε₂ in both, and no such range is 0.05 eV wide. Within that stretch it comes nearest at 1.88 eV, where ε is −4.2 + 42i across c and 4.6 + 26i along c."]}, "run_times": {"this_property": ["r²SCAN single point with independent-particle optics (3 atoms, 1,600 k-points, 53 bands, k·p interpolation between the k-points): 43 s on 4 vCPUs (AMD EPYC)."]}}